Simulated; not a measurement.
{"formula": "BaIrCuGa2", "space_group": "P4/mmm", "property": "orbital make-up of the electronic states", "method": {"name": "r²SCAN, with Löwdin's projections of the states", "program": "our DFT code", "known_error": "In our tests on 61 crystals, our DFT code and VASP agreed within 0.05 eV on a centre and 1 point on a share nine times in ten, but another choice of orbitals often changes a share by 10 to 60% of itself, and typically moves a centre by 0.1 eV, or by 0.3 for an early metal's d and 0.7 for a metal's p."}, "notes": ["Our DFT code projects the states on free atoms' orbitals, made orthogonal by Löwdin's method, and our own script averages over energy, so counts and shares are approximate.", "A shell's centre is the mean energy of the middle 80% of its filled states, over all its element's atoms, and its marks are the means around their 10% and 90% points. Its count includes its share of the bonds, so a formally empty shell has one too.", "Energies are from the Fermi level, and states are counted down to −12 eV, or −17 for Ba 5p, Ga 4s and Ga 4p. A shell may have gaps between its marks, so its centre is a mean and needn't be a level. Weight in a distant band can pull a mark far out, and the centre too.", "Densities of states are of both spins, and are converged to about 5%, except beside narrow peaks and in dips. Those at the Fermi level are averaged over about 0.1 eV, so beside a steep edge they take in its tail.", "The rest of the states lies in shells that aren't named, such as most elements' outer s, or in no orbital, as between the atoms. Most metals' empty p shells aren't projected on, so their neighbours' counts and shares take in part of that weight.", "The empty d shell of Ba is projected on for the shares, and not for the counts.", "The d shell of Ba is wide enough to take in part of the neighbours' states, so its weight at the Fermi level can be too high.", "These states are calculated without spin–orbit coupling, which would split Ba 5p and Ir 5d."], "structure": {"cell": {"a": 4.737, "c": 5.072}, "sites": [["Ba", "1a", 0, 0, 0], ["Ir", "1d", 0.5, 0.5, 0.5], ["Cu", "1c", 0.5, 0.5, 0], ["Ga", "2e", 0, 0.5, 0.5]], "relaxed_in": "r²SCAN", "starting_structure": "a calculated one from the Alexandria database"}, "values": {"filled_shells": {"Ba 5p": {"electrons_per_atom": 5.9, "centre_eV": -14.19, "lower_mark_eV": -14.3, "upper_mark_eV": -13.7}, "Ir 5d": {"electrons_per_atom": 8.1, "centre_eV": -3.38, "lower_mark_eV": -5.0, "upper_mark_eV": -1.5}, "Cu 3d": {"electrons_per_atom": 9.8, "centre_eV": -2.19, "lower_mark_eV": -3.3, "upper_mark_eV": -1.4}, "Ga 4s": {"electrons_per_atom": 1.4, "centre_eV": -6.61, "lower_mark_eV": -8.5, "upper_mark_eV": -3.3}, "Ga 4p": {"electrons_per_atom": 2.3, "centre_eV": -3.03, "lower_mark_eV": -7.3, "upper_mark_eV": -0.8}}, "states_at_the_fermi_level_per_eV_per_atom": 0.3, "mean_states_per_eV_per_atom_in_ranges_from_the_fermi_level": {"−1.5 to 0 eV": 0.52, "−0.3 to 0 eV": 0.21, "0 to 0.3 eV": 0.31, "0 to 1.5 eV": 0.42}, "shares_at_the_fermi_level_percent": {"Ba 5d": 38, "Ga 4p": 28, "Ir 5d": 21, "Cu 3d": 3, "Ga 4s": 3, "the rest": 7}, "states_at_the_fermi_level_per_eV_per_atom_of_its_element": {"Ba 5d": 0.56, "Ir 5d": 0.32, "Cu 3d": 0.045, "Ga 4s": 0.021, "Ga 4p": 0.21}}, "ground_state": {"method": "r²SCAN", "program": "our DFT code", "energy_above_hull_meV_per_atom": 75, "magnetic_order": "none"}, "notes_on_the_results": {"notes": ["Within 1.5 eV of the Fermi level the density of states, per eV and atom and averaged over about 0.1 eV, is highest (1.42) at −1.35 eV. It stays above half of that from −2.68 to −1.18 eV, which reaches beyond those 1.5 eV. Within 1.5 eV of the Fermi level it is lowest (0.17) at −0.30 eV."]}, "run_times": {"this_property": ["Our DFT code, r²SCAN single point with density of states, 2 runs (5 atoms, 448 k-points, 2,548-point k-mesh for the density of states): 30 to 37 s each on 4 vCPUs (AMD EPYC).", "Of these, the runs added for the analysis of the shells (methods run: r²SCAN) used 2.5 vCPU-minutes.", "Of these, the runs added for the analysis of the Fermi level (methods run: r²SCAN) used 2.0 vCPU-minutes.", "A calculation may also rest on runs that weren't added for it."]}}